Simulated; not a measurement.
{"title": "Co-reactant's ligand exchange, on hydroxylated α-Al₂O₃(0001), with 15.3 bridging OH per nm²: first AlEt₃ monomer binds at O–H and loses Et as C₂H₆; and in this step H₂O replaces the grafted group's Et with OH, releasing C₂H₆", "sort": "co-reactant's ligand exchange", "process": "Steps of this sort occur in a co-reactant's half-cycle of atomic layer deposition. These molecules and this surface are one of many combinations that were calculated for comparison, and need not be a working process.", "equation": "O–AlEt₂* + H₂O → O–AlEt(OH)* + C₂H₆", "notation": "A star marks what is bound to the surface. The atoms before a grafted atom count the surface's hydrogens that its ligands have taken, and it may be bonded to more. Et is ethyl.", "surface": "hydroxylated α-Al₂O₃(0001), with 15.3 bridging OH per nm², carrying the product of O–H* + AlEt₃ → O–AlEt₂* + C₂H₆. Its Al atom is bonded to one O and one OH of the face's own", "molecules": ["AlEt₃, triethylaluminium", "H₂O, water", "C₂H₆, ethane"], "series": [{"series": "on several surfaces: first AlEt₃ monomer binds at X–H and loses Et as C₂H₆; and in this step H₂O replaces the grafted group's Et with OH, releasing C₂H₆", "what_changes": "the surface", "here": "hydroxylated α-Al₂O₃(0001), with 15.3 bridging OH per nm²"}, {"series": "on hydroxylated α-Al₂O₃(0001), with 15.3 bridging OH per nm²: first MEt₃ binds at O–H and loses Et as C₂H₆; and in this step H₂O replaces the grafted group's Et with OH, releasing C₂H₆", "what_changes": "the central atom M", "here": "Al"}, {"series": "on hydroxylated α-Al₂O₃(0001), with 15.3 bridging OH per nm²: first AlL₃ binds at O–H and loses L as HL; and in this step H₂O replaces the grafted group's L with OH, releasing HL", "what_changes": "the ligand L", "here": "Et"}, {"series": "on hydroxylated α-Al₂O₃(0001), with 15.3 bridging OH per nm²: H₂O replaces one Et of grafted AlEt₃ monomer", "what_changes": "the number of ligands lost to the surface before", "here": 1}], "method": {"slab": "The slab was cut from the bulk crystal, with 4 Al–O₃–Al layers, of which the lowest is held. Each outer Al was replaced by three H. Its back is bare and relaxed. The cell has r²SCAN+rVV10's own lattice constants. For this record DFT relaxed all but the 35 held atoms of the slab's 168 (Al₅₀C₄H₃₀O₈₄), in a periodic cell of 12.58 by 12.58 Å at 120° (1.37 nm²) that is 25 Å high.", "dft": "Plane-wave PAW DFT in our DFT code, with a cutoff of 540 eV (around which the plane waves fade out), the Γ point alone, Gaussian smearing of 0.01 eV and a dipole correction. Each gas is one molecule in a box, at the same cutoff. Structures were converged on r²SCAN+rVV10's own forces, to 0.03 eV/Å unless a doubt says otherwise, by our optimiser, in which a learned potential only chooses the next point. Each energy is then a single point with a search for lower electronic states, magnetic ones included. The values in HSE06-D3(BJ), rev-vdW-DF2, RPBE and ωB97M-V are such single points on r²SCAN+rVV10's structures, and not those methods' own minima or saddles. RPBE has no dispersion term, so can put a state that dispersion binds, as it does a large adsorbed molecule, far too high.", "search": "Paths were searched with the potential PET-MAD (PET-MAD-S 1.6, learned from r²SCAN without spin), with D3(BJ) added. From 8 choices of reacting atoms it relaxed 222 poses with the bonds half made, tried to climb from 32 of them to saddles, and drove the bonds from 20 other starts, and found 49 paths, repeats included. The choices were of these sorts: at the grafted Al, with the molecule's hydrogen going straight to the Et; at the grafted Al, with the molecule's proton passed on by an OH bonded to two Al; at the grafted Al, with the molecule's proton passed on by an OH bonded to three Al. A second learned potential made 162 further searches for saddles and relaxed 200 poses of the adsorbed gas. 6 of the lowest paths were then tried in DFT. The record gives one that runs downhill from the gas if there is one, and otherwise the lowest, preferring those without side reactions. Each saddle has a negative curvature in DFT, and was followed down on both sides. A lower path, or another reaction altogether, may exist. Any barrier between the gas and the path's start wasn't searched for in DFT.", "zero_point_terms": "They are harmonic, from the vibrations of 15 atoms at and around the reacting bonds, with all the others held. Each is for r²SCAN+rVV10's own states, and needn't suit a method whose value is between others. None is given for a value whose free molecule isn't wholly among those atoms.", "warnings": "The optimiser's points go through the program's interface for dynamics, which can warn of a trajectory's energy whenever the search jumps to an unrelated structure. A real change of electronic state at a given structure shows against its single point, and is then listed as a doubt."}, "known_errors": ["This sort of step missed our check against measurements. Against 4 measured apparent activation energies, of silanes with silica's OH and of water with Al–CH₃, with zero-point terms added, r²SCAN+rVV10 was off by 0.27 eV on average (31% of their mean size), and too low in 2. On the same structures the error was 0.26 eV (30%) in HSE06-D3(BJ), 0.28 eV (33%) in rev-vdW-DF2, 0.48 eV (56%) in RPBE. Of 5 differences over 0.3 eV between those cases, r²SCAN+rVV10 had the right sign in 3, and was off by 0.45 eV (55%) on average. One reference was measured in supercritical CO₂, and one is our slope through two measured rates. No barrier of a metal precursor, or on a nitride, was checked. As a rough test of energies, one molecule's ligand exchanges in r²SCAN+rVV10 released this share of a whole cycle's measured heat, which includes the film's condensation: 72% for Al₂O₃.", "In 97 random steps of this kind, searched with one potential, a second search with twice the tries found a path more than 0.1 eV lower, or one with no barrier, in 16, where barriers averaged 0.9 eV. Three slower ones hadn't ended, and neither search can find a mechanism that wasn't among its routes.", "On our structures, mostly of non-metals, VASP's single points repeated 133 of r²SCAN+rVV10's barriers to 0.008 eV on average (1% of their mean size), and 159 reaction energies to 0.012 eV (1%). A finer k-mesh moved such values by under 0.01 eV on average (under 1%), and by 0.17 eV at most.", "Energies are electronic ones, extrapolated to no smearing, with no zero-point, thermal or entropy terms and no spin–orbit coupling. They hold for this slab and coverage, and the slab's size wasn't varied for this case."], "reacting_bonds": {"site_and_mechanism": "at the grafted Al, with the molecule's proton passed on by an OH bonded to two Al", "bonds_to_form": ["Al154–O169", "H170–O121", "H140–C156"], "bonds_to_break": ["O169–H170", "O121–H140", "Al154–C156"]}, "outcome": "Two saddles were found on the path.", "values": [{"quantity": "barrier", "definition": "The energy of saddle 1 less that of the adsorbed complex. It's the path's largest rise from a minimum to a later saddle. The path itself starts 0.19 eV above the latter, and no barrier between those two was calculated.", "eV": {"r²SCAN+rVV10": 0.65, "HSE06-D3(BJ)": 0.79, "rev-vdW-DF2": 0.72, "RPBE": 1.02, "ωB97M-V": 0.77}, "agreement": "The slab's 4 methods with dispersion span 0.14 eV, or 22% of r²SCAN+rVV10's value.", "zero_point_term_to_add_eV": {"r²SCAN+rVV10": -0.11}}, {"quantity": "saddle's energy from the gas", "definition": "The energy of saddle 1 less that of the reactants apart. It's negative where the saddle lies below the gas's level.", "eV": {"r²SCAN+rVV10": -0.05, "HSE06-D3(BJ)": 0.13, "rev-vdW-DF2": 0.07, "RPBE": 0.75, "ωB97M-V": 0.13}, "agreement": "The slab's 4 methods with dispersion disagree on the sign, and span 0.18 eV. RPBE, without dispersion, has the opposite sign to r²SCAN+rVV10.", "zero_point_term_to_add_eV": {"r²SCAN+rVV10": -0.02}}, {"quantity": "reverse barrier", "definition": "The energy of saddle 1 less that of the path's end. It's the largest such rise on the way back from the path's end.", "eV": {"r²SCAN+rVV10": 2.06, "HSE06-D3(BJ)": 2.12, "rev-vdW-DF2": 2.05, "RPBE": 2.48, "ωB97M-V": 2.17}, "agreement": "The slab's 4 methods with dispersion span 0.12 eV, or 6% of r²SCAN+rVV10's value.", "zero_point_term_to_add_eV": {"r²SCAN+rVV10": -0.13}}, {"quantity": "adsorption energy", "definition": "The energy of the adsorbed complex less that of the reactants apart. It's negative where the gas binds, before it reacts. Only places near the reacting sites were searched.", "eV": {"r²SCAN+rVV10": -0.7, "HSE06-D3(BJ)": -0.66, "rev-vdW-DF2": -0.66, "RPBE": -0.28, "ωB97M-V": -0.65}, "agreement": "The slab's 4 methods with dispersion agree on the sign, and span 0.05 eV, or 7% of r²SCAN+rVV10's value. RPBE, without dispersion, has the same sign as r²SCAN+rVV10.", "zero_point_term_to_add_eV": {"r²SCAN+rVV10": 0.09}}, {"quantity": "reaction energy", "definition": "The energy of the products apart less that of the reactants apart. It's negative where the step releases energy. The surface after was relaxed from this path's end, and may not be in its lowest form.", "eV": {"r²SCAN+rVV10": -1.81, "HSE06-D3(BJ)": -1.67, "rev-vdW-DF2": -1.73, "RPBE": -1.89, "ωB97M-V": -1.74}, "agreement": "The slab's 4 methods with dispersion agree on the sign, and span 0.14 eV, or 8% of r²SCAN+rVV10's value. RPBE, without dispersion, has the same sign as r²SCAN+rVV10."}, {"quantity": "reaction energy before anything leaves", "definition": "The energy of the path's end less that of the reactants apart.", "eV": {"r²SCAN+rVV10": -2.11, "HSE06-D3(BJ)": -1.99, "rev-vdW-DF2": -1.98, "RPBE": -1.73, "ωB97M-V": -2.05}, "agreement": "The slab's 4 methods with dispersion agree on the sign, and span 0.13 eV, or 6% of r²SCAN+rVV10's value. RPBE, without dispersion, has the same sign as r²SCAN+rVV10.", "zero_point_term_to_add_eV": {"r²SCAN+rVV10": 0.11}}, {"quantity": "desorption energy of what leaves", "definition": "The energy of the products apart less that of the path's end. It includes the surface's relaxation afterwards, and no barrier to it was searched for.", "eV": {"r²SCAN+rVV10": 0.3, "HSE06-D3(BJ)": 0.32, "rev-vdW-DF2": 0.25, "RPBE": -0.15, "ωB97M-V": 0.31}, "agreement": "The slab's 4 methods with dispersion agree on the sign, and span 0.07 eV, or 23% of r²SCAN+rVV10's value. RPBE, without dispersion, has the opposite sign to r²SCAN+rVV10."}], "rate_constants": {"about": "log₁₀ of rates in s⁻¹ over one saddle at one site, by harmonic transition-state theory. Each takes its method's energies, and r²SCAN+rVV10's quantum vibrations of the atoms that the zero-point terms cover, with those under 50 cm⁻¹ raised to that. The spread is that of the methods with dispersion. It isn't the whole error, since tunnelling, other paths, anharmonic motion and the other atoms' entropy are left out. None is given where a barrier is too low for the theory, or from a molecule that the method binds by under 3kT. They haven't been checked against measurements, and aren't rates of growth or etching.", "tables": [{"of": "From the gas over saddle 1. It's for a free site and an ideal gas at 1 Torr, and holds while adsorbed molecules mostly desorb again. None is given where they would mostly fill the site.", "rates": [{"celsius": 100, "log10_per_second": {"r²SCAN+rVV10": 3.2, "HSE06-D3(BJ)": 0.8, "rev-vdW-DF2": 1.6, "RPBE": -7.5, "ωB97M-V": 0.8}, "spread_in_decades": 2.4}, {"celsius": 200, "log10_per_second": {"r²SCAN+rVV10": 3.0, "HSE06-D3(BJ)": 1.0, "rev-vdW-DF2": 1.7, "RPBE": -5.5, "ωB97M-V": 1.1}, "spread_in_decades": 2.0}, {"celsius": 300, "log10_per_second": {"r²SCAN+rVV10": 2.8, "HSE06-D3(BJ)": 1.2, "rev-vdW-DF2": 1.8, "RPBE": -4.2, "ωB97M-V": 1.3}, "spread_in_decades": 1.6}, {"celsius": 400, "log10_per_second": {"r²SCAN+rVV10": 2.7, "HSE06-D3(BJ)": 1.4, "rev-vdW-DF2": 1.8, "RPBE": -3.2, "ωB97M-V": 1.4}, "spread_in_decades": 1.3}]}, {"of": "From the adsorbed complex over saddle 1. The molecule can desorb instead, so this doesn't rank gases by how readily they react.", "rates": [{"celsius": 100, "log10_per_second": {"r²SCAN+rVV10": 5.0, "HSE06-D3(BJ)": 3.0, "rev-vdW-DF2": 3.9, "RPBE": -0.1, "ωB97M-V": 3.3}, "spread_in_decades": 2.0}, {"celsius": 200, "log10_per_second": {"r²SCAN+rVV10": 6.5, "HSE06-D3(BJ)": 5.0, "rev-vdW-DF2": 5.7, "RPBE": 2.5, "ωB97M-V": 5.2}, "spread_in_decades": 1.5}, {"celsius": 300, "log10_per_second": {"r²SCAN+rVV10": 7.5, "HSE06-D3(BJ)": 6.3, "rev-vdW-DF2": 6.9, "RPBE": 4.2, "ωB97M-V": 6.4}, "spread_in_decades": 1.2}, {"celsius": 400, "log10_per_second": {"r²SCAN+rVV10": 8.2, "HSE06-D3(BJ)": 7.1, "rev-vdW-DF2": 7.7, "RPBE": 5.4, "ωB97M-V": 7.3}, "spread_in_decades": 1.1}]}, {"of": "Backwards from the path's end over saddle 1. The molecule can desorb instead, so this doesn't rank gases by how readily they react.", "rates": [{"celsius": 100, "log10_per_second": {"r²SCAN+rVV10": -13.8, "HSE06-D3(BJ)": -14.5, "rev-vdW-DF2": -13.7, "RPBE": null, "ωB97M-V": -15.3}, "spread_in_decades": 1.6}, {"celsius": 200, "log10_per_second": {"r²SCAN+rVV10": -8.2, "HSE06-D3(BJ)": -8.8, "rev-vdW-DF2": -8.2, "RPBE": null, "ωB97M-V": -9.4}, "spread_in_decades": 1.2}, {"celsius": 300, "log10_per_second": {"r²SCAN+rVV10": -4.6, "HSE06-D3(BJ)": -5.1, "rev-vdW-DF2": -4.6, "RPBE": null, "ωB97M-V": -5.6}, "spread_in_decades": 1.0}, {"celsius": 400, "log10_per_second": {"r²SCAN+rVV10": -2.1, "HSE06-D3(BJ)": -2.5, "rev-vdW-DF2": -2.1, "RPBE": null, "ωB97M-V": -3.0}, "spread_in_decades": 0.9}]}]}, "notes": ["Where two minima follow each other on the path, the saddle between them wasn't located. They can differ in conformation or in bonding.", "A separate search over sites and conformers found no product of this equation alone that lies more than 0.05 eV below this path's."], "states": {"about": "All of these are r²SCAN+rVV10's, unless a key names another method. An atom's number is its place in the cell, and a bonded neighbour is any atom within about 1.3 times the sum of the covalent radii, which at a saddle can be a mere contact. Energies count from the surface before the step, with any arriving gas far away. An imaginary wavenumber is from DFT's curvature along a direction that the optimiser's model gave, so its size is a lower limit. Stiff vibrations are the harmonic ones above 1300 cm⁻¹, of the atoms around the reacting bonds alone. A slab's gap and edges are those of the whole thin slab at its k-points, surface states and underside included, so they aren't the material's own. Where a molecule has no bound empty level, its LUMO is a state of its box. The dipole is the whole cell's, and is positive where its positive end is on top.", "in_order": [{"state": "the surface before the step", "is": "a minimum", "lengths_Å": {"H140–C156": 1.96, "O121–H140": 0.97, "Al154–C156": 2.01}, "stiff_vibrations_per_cm": [1472, 2965, 2991, 3557], "bonded_neighbours_Å": {"O121": "H140 0.97, Al107 1.82, Al100 1.92", "H140": "O121 0.97", "Al154": "O114 1.78, O128 1.89, C163 2.00, C156 2.01", "C156": "H161 1.10, H160 1.10, C155 1.54, Al154 2.01"}, "bader_charges_e": {"O121": -1.48, "H140": 0.58, "Al154": 2.47, "C156": -0.65}, "gap_eV": {"r²SCAN+rVV10": 4.56, "HSE06-D3(BJ)": 5.11}, "band_edges_from_the_vacuum_eV": {"r²SCAN+rVV10": {"highest_filled": -5.44, "lowest_empty": -0.88}, "HSE06-D3(BJ)": {"highest_filled": -6.03, "lowest_empty": -0.92}}, "dipole_e_Å": 0.39}, {"state": "the arriving gas", "is": "a molecule of H₂O", "lengths_Å": {"O169–H170": 0.96}, "stiff_vibrations_per_cm": [1642, 3811, 3913], "bonded_neighbours_Å": {"O169": "H170 0.96, H171 0.96", "H170": "O169 0.96"}, "bader_charges_e": {"O169": -1.13, "H170": 0.57}, "homo_lumo_gap_eV": {"r²SCAN+rVV10": 7.22, "HSE06-D3(BJ)": 7.97}}, {"state": "the adsorbed complex", "is": "a minimum off the path, the lowest that was found with the gas whole, which may lie at another site", "energy_eV": -0.7, "lengths_Å": {"O169–H170": 0.99, "H170–O133": 1.68, "O169–H145": 1.98}, "stiff_vibrations_per_cm": [1471, 1630, 2954, 2984, 3228, 3571, 3871], "bonded_neighbours_Å": {"O133": "H148 0.98, Al107 1.82, Al105 1.96", "H145": "O126 0.96", "O169": "H171 0.96, H170 0.99", "H170": "O169 0.99"}, "bader_charges_e": {"O133": -1.49, "H145": 0.61, "O169": -1.23, "H170": 0.63, "sum over the atoms from the gas": -0.02}, "gap_eV": {"r²SCAN+rVV10": 4.62, "HSE06-D3(BJ)": 5.16}, "dipole_e_Å": 0.42}, {"state": "the path's start", "is": "a minimum", "energy_eV": -0.51, "lengths_Å": {"Al154–O169": 2.05, "H170–O121": 2.63, "H140–C156": 2.67, "O169–H170": 0.99, "O121–H140": 0.97, "Al154–C156": 2.05}, "other_bonds_since_the_reactants": "O121–Al154 formed"}, {"state": "saddle 1", "is": "a saddle", "energy_eV": -0.05, "lengths_Å": {"Al154–O169": 2.02, "H170–O121": 2.63, "H140–C156": 1.52, "O169–H170": 1.01, "O121–H140": 1.16, "Al154–C156": 2.28}, "angles_deg": {"H170–O169–Al154": 107, "C156–Al154–O169": 87, "O169–H170–O121": 93, "H140–O121–H170": 90, "O121–H140–C156": 164, "Al154–C156–H140": 55}, "imaginary_wavenumber_per_cm": 948, "stiff_vibrations_per_cm": [1302, 1432, 1660, 1766, 2933, 2965, 2999, 3835], "bonded_neighbours_Å": {"O121": "H140 1.16, Al107 1.83, Al100 1.96, Al154 2.07", "H140": "O121 1.16, Al154 1.88", "Al154": "O114 1.79, O169 2.02, O128 2.05, O121 2.07, H140 1.88, C163 2.00, C156 2.28", "C156": "H161 1.10, H160 1.10, C155 1.54, Al154 2.28", "O169": "H171 0.96, H170 1.01, Al154 2.02", "H170": "O169 1.01"}, "bader_charges_e": {"O121": -1.58, "H140": 0.49, "Al154": 2.52, "C156": -0.48, "O169": -1.29, "H170": 0.65}, "gap_eV": {"r²SCAN+rVV10": 4.1, "HSE06-D3(BJ)": 4.63}, "dipole_e_Å": 0.48}, {"state": "intermediate 1", "is": "a minimum", "energy_eV": -2.0, "lengths_Å": {"Al154–O169": 2.02, "H170–O121": 2.66, "H140–C156": 1.09, "O169–H170": 1.01, "O121–H140": 3.78, "Al154–C156": 4.97}, "bonded_neighbours_Å": {"O121": "Al154 1.78, Al107 1.80, Al100 1.96", "H140": "C156 1.09", "Al154": "O114 1.77, O121 1.78, O169 2.02, O128 2.07, C163 1.98", "C156": "H161 1.09, H140 1.09, H160 1.09, C155 1.53", "O169": "H171 0.96, H170 1.01, Al154 2.02", "H170": "O169 1.01"}, "bader_charges_e": {"O121": -1.7, "H140": 0.0, "Al154": 2.52, "C156": 0.03, "O169": -1.3, "H170": 0.65}, "gap_eV": {"r²SCAN+rVV10": 4.71, "HSE06-D3(BJ)": 5.28}, "dipole_e_Å": 0.69, "other_bonds_since_the_reactants": "O121–Al154 formed"}, {"state": "intermediate 2", "is": "a minimum", "energy_eV": -1.83, "lengths_Å": {"Al154–O169": 2.05, "H170–O121": 2.45, "H140–C156": 1.09, "O169–H170": 1.0, "O121–H140": 4.5, "Al154–C156": 5.74}, "other_bonds_since_the_reactants": "O121–Al154 formed"}, {"state": "saddle 2", "is": "a saddle", "energy_eV": -1.38, "lengths_Å": {"Al154–O169": 1.94, "H170–O121": 1.24, "H140–C156": 1.09, "O169–H170": 1.16, "O121–H140": 4.1, "Al154–C156": 5.26}, "angles_deg": {"H170–O169–Al154": 75, "C156–Al154–O169": 19, "O169–H170–O121": 141, "H140–O121–H170": 24, "O121–H140–C156": 145, "Al154–C156–H140": 50}, "imaginary_wavenumber_per_cm": 665, "bonded_neighbours_Å": {"O121": "H170 1.24, Al107 1.82, Al100 1.93, Al154 2.01", "H140": "C156 1.09", "Al154": "O114 1.78, O128 1.89, O169 1.94, O121 2.01, C163 1.98, H170 1.99", "C156": "H161 1.09, H160 1.09, H140 1.09, C155 1.53", "O169": "H171 0.96, H170 1.16, Al154 1.94", "H170": "O169 1.16, O121 1.24, Al154 1.99"}, "bader_charges_e": {"O121": -1.61, "H140": 0.01, "Al154": 2.53, "C156": 0.02, "O169": -1.34, "H170": 0.63}, "gap_eV": {"r²SCAN+rVV10": 4.59, "HSE06-D3(BJ)": 5.19}, "dipole_e_Å": 0.46}, {"state": "the path's end", "is": "a minimum", "energy_eV": -2.11, "lengths_Å": {"Al154–O169": 1.76, "H170–O121": 0.98, "H140–C156": 1.09, "O169–H170": 1.63, "O121–H140": 3.68, "Al154–C156": 4.66}, "stiff_vibrations_per_cm": [1412, 1504, 1510, 3021, 3080, 3087, 3317, 3917], "bonded_neighbours_Å": {"O121": "H170 0.98, Al107 1.81, Al100 1.90", "H140": "C156 1.09", "Al154": "O169 1.76, O114 1.76, O128 1.87, C163 1.98", "C156": "H160 1.09, H161 1.09, H140 1.09, C155 1.53", "O169": "H171 0.96, Al154 1.76", "H170": "O121 0.98"}, "bader_charges_e": {"O121": -1.52, "H140": 0.0, "Al154": 2.52, "C156": 0.04, "O169": -1.41, "H170": 0.64}, "gap_eV": {"r²SCAN+rVV10": 5.05, "HSE06-D3(BJ)": 5.62}, "dipole_e_Å": 0.58}, {"state": "the surface after the step", "is": "a minimum", "lengths_Å": {"Al154–O169": 1.76, "H170–O121": 0.98, "O169–H170": 1.63}, "stiff_vibrations_per_cm": [3332, 3922], "bonded_neighbours_Å": {"O121": "H170 0.98, Al107 1.81, Al100 1.90", "Al154": "O169 1.76, O114 1.76, O128 1.87, C163 1.98", "O169": "H171 0.96, Al154 1.76", "H170": "O121 0.98"}, "bader_charges_e": {"O121": -1.52, "Al154": 2.52, "O169": -1.42, "H170": 0.64}, "gap_eV": {"r²SCAN+rVV10": 5.0, "HSE06-D3(BJ)": 5.6}, "band_edges_from_the_vacuum_eV": {"r²SCAN+rVV10": {"highest_filled": -5.77, "lowest_empty": -0.76}, "HSE06-D3(BJ)": {"highest_filled": -6.42, "lowest_empty": -0.82}}, "dipole_e_Å": 0.56}, {"state": "the leaving gas", "is": "a molecule of C₂H₆", "lengths_Å": {"H140–C156": 1.09}, "stiff_vibrations_per_cm": [1406, 1503, 1504, 3031, 3093, 3095], "bonded_neighbours_Å": {"H140": "C156 1.09", "C156": "H160 1.09, H161 1.09, H140 1.09, C155 1.52"}, "bader_charges_e": {"H140": -0.02, "C156": 0.06}, "homo_lumo_gap_eV": {"r²SCAN+rVV10": 8.37, "HSE06-D3(BJ)": 8.77}}]}, "structures": {"about": "Positions in Å of the reacting groups and the atoms that hold them, with the vacuum along +z. The slab is periodic in its plane, so two bonded atoms may be printed a cell apart. The minima and saddles are r²SCAN+rVV10's.", "the path's start": "Al100 1.79 5.26 11.32; Al107 -0.88 4.66 11.71; O114 1.61 6.57 12.63; O121 0.69 4.32 12.61; O128 3.22 4.67 12.67; H140 1.06 3.43 12.72; Al154 1.97 5.50 14.10; C155 3.25 3.20 15.57; C156 1.86 3.79 15.24; H157 4.06 3.72 15.04; H158 3.51 3.29 16.63; H159 3.35 2.13 15.34; H160 1.21 3.00 14.86; H161 1.40 4.07 16.20; C163 3.22 6.53 15.33; O169 0.17 6.12 14.87; H170 -0.51 6.09 14.15; H171 -0.09 5.48 15.54", "saddle 1": "Al100 1.78 5.23 11.31; Al107 -0.87 4.66 11.73; O114 1.60 6.60 12.60; O121 0.67 4.32 12.65; O128 3.17 4.65 12.70; H140 0.99 3.78 13.62; Al154 1.78 5.46 13.97; C155 2.77 2.90 15.50; C156 1.42 3.49 15.05; H157 3.62 3.44 15.06; H158 2.91 2.95 16.58; H159 2.89 1.84 15.25; H160 0.71 2.65 14.92; H161 0.99 4.03 15.90; C163 3.00 6.20 15.38; O169 0.05 6.11 14.79; H170 -0.63 6.11 14.05; H171 -0.28 5.55 15.50", "saddle 2": "Al100 1.73 5.24 11.24; Al107 -0.88 4.68 11.75; O114 1.61 6.57 12.57; O121 0.69 4.33 12.59; O128 3.25 4.61 12.83; H140 0.81 0.98 14.95; Al154 1.86 5.36 13.85; C155 2.79 0.70 15.84; C156 1.27 0.52 15.83; H157 3.08 1.75 15.85; H158 3.23 0.25 16.74; H159 3.28 0.23 14.98; H160 1.01 -0.54 15.83; H161 0.81 0.97 16.71; C163 2.48 6.37 15.44; O169 1.10 3.83 14.77; H170 0.80 3.69 13.66; H171 1.65 3.14 15.16", "the path's end": "Al100 1.73 5.23 11.33; Al107 -0.92 4.67 11.72; O114 1.69 6.56 12.68; O121 0.64 4.19 12.49; O128 3.37 4.62 12.83; H140 1.35 1.67 15.07; Al154 2.48 5.74 14.03; C155 3.41 1.92 15.77; C156 1.94 1.54 15.98; H157 3.50 2.93 15.36; H158 3.96 1.89 16.71; H159 3.90 1.22 15.09; H160 1.85 0.50 16.31; H161 1.48 2.16 16.75; C163 3.70 6.55 15.37; O169 1.24 4.84 14.90; H170 0.71 4.29 13.47; H171 1.43 4.43 15.74"}, "run_times": ["search for the lowest product with the learned potential PET-MAD and D3(BJ), 2 runs (171 to 176 atoms): 448 to 635 s each on 16 vCPUs (AMD EPYC, Intel Xeon).", "first guesses at the step's saddles with the learned potential PET-MAD and D3(BJ), 2 runs (171 to 176 atoms): 545 to 624 s each on 16 vCPUs (AMD EPYC).", "relaxations with a learned potential, and not DFT, 3 runs (163 to 171 atoms): 42 to 51 s each on one shared H100.", "checks of the proposed structures with the learned potential PET-MAD and D3(BJ), 3 runs (171 to 176 atoms): 42 to 492 s each on 8 vCPUs (AMD EPYC, Intel Xeon).", "r²SCAN+rVV10 relaxation in our DFT code, with the learned potential PET-MAD choosing the steps, 15 runs (154 to 171 atoms): 35 to 110 s each on 16 vCPUs (AMD EPYC, Intel Xeon).", "r²SCAN+rVV10 single point in our DFT code, with a search for lower electronic states, 21 runs (154 to 171 atoms): 39 to 128 s each on 16 vCPUs (AMD EPYC, Intel Xeon).", "r²SCAN+rVV10 relaxation of a molecule in our DFT code, with the learned potential PET-MAD choosing the steps, 4 runs (3 to 22 atoms): 12 to 64 s each on 8 vCPUs (AMD EPYC, Intel Xeon).", "r²SCAN+rVV10 single point of a molecule in our DFT code, with a search for lower electronic states, 4 runs (3 to 22 atoms): 15 to 40 s each on 8 vCPUs (AMD EPYC, Intel Xeon).", "search for the step's paths with the learned potential PET-MAD and D3(BJ) (171 atoms): 5,994 s on 16 vCPUs (Intel Xeon).", "searches for saddles and their ends with a learned potential, and not DFT, 3 runs (171 atoms): 35 to 398 s each on one shared H100.", "turning groups about their bonds, with no energies: 3 s on 4 vCPUs (Intel Xeon).", "r²SCAN+rVV10 search for saddles and their ends in our DFT code, with the learned potential PET-MAD choosing the steps (171 atoms): 4,145 s on 16 vCPUs (Intel Xeon).", "rev-vdW-DF2 single point of a molecule in our DFT code, with a search for lower electronic states, 2 runs (3 to 8 atoms): 11 to 18 s each on 8 vCPUs (AMD EPYC).", "RPBE single point of a molecule in our DFT code, with a search for lower electronic states, 2 runs (3 to 8 atoms): 6 to 8 s each on 8 vCPUs (AMD EPYC).", "HSE06-D3(BJ) single point of a molecule in our DFT code, with a search for lower electronic states, 2 runs (3 to 8 atoms): 12 to 18 s each on 8 vCPUs (AMD EPYC).", "ωB97M-V single point of a molecule in our DFT code, with a search for lower electronic states, 2 runs (3 to 8 atoms): 34 to 46 s each on 8 vCPUs (AMD EPYC).", "rev-vdW-DF2 single point in our DFT code, with a search for lower electronic states (168 atoms): 61 s on 16 vCPUs (Intel Xeon).", "RPBE single point in our DFT code, with a search for lower electronic states (168 atoms): 38 s on 16 vCPUs (AMD EPYC).", "HSE06-D3(BJ) single point in our DFT code, with a search for lower electronic states (168 atoms): 19 s on one H200.", "ωB97M-V single point in our DFT code, with a search for lower electronic states (168 atoms): 27 s on one H200.", "rev-vdW-DF2 single points on 6 structures in our DFT code, with a search for lower electronic states (171 atoms): 340 s on 16 vCPUs (Intel Xeon).", "RPBE single points on 6 structures in our DFT code, with a search for lower electronic states (171 atoms): 187 s on 16 vCPUs (AMD EPYC).", "HSE06-D3(BJ) single points on 6 structures in our DFT code, with a search for lower electronic states (171 atoms): 98 s on one H200.", "ωB97M-V single points on 6 structures in our DFT code, with a search for lower electronic states (171 atoms): 140 s on one H100.", "r²SCAN+rVV10 force constants by finite differences in our DFT code, 7 runs (163 to 171 atoms): 548 to 1,018 s each on 16 vCPUs (AMD EPYC, Intel Xeon).", "r²SCAN+rVV10 force constants by finite differences in our DFT code, 2 runs (3 to 8 atoms): 35 to 85 s each on 8 vCPUs (AMD EPYC)."]}